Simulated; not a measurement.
{"formula": "CaYbAgSi3", "space_group": "Fmmm", "property": "optical response and colour of a metal", "method": {"name": "r²SCAN", "program": "dft", "known_error": "In our tests on 21 metals, its reflectance near 633 nm missed the measured one by 4 percentage points in the median, but by 19 to 28 in copper, TiN and AuAl₂, and in an earlier test by 38 in VN."}, "notes": ["The spectrum is that of independent particles, without local fields or spin–orbit coupling. The free electrons' damping isn't calculated, but taken as 0.1 eV. The transitions between bands are smeared by 0.1 eV, and their lifetimes, which would smooth peaks and dips, are left out.", "A reflectance is a flat surface's at normal incidence, and the colour is that of its mirror reflection in daylight. They and ε are means over polarisations. The film is free-standing and has that mean ε, and the sunlight is AM1.5G. The sphere is far smaller than the wavelength, and a value for a range is a mean over photon energy. The dip is the lowest clear local minimum from 390 to 750 nm, and its place is only rough.", "Correlation, which makes the electrons of a narrow f band heavier, is left out, so the real plasma energies are probably lower. r²SCAN misplaces the f levels of Yb, so the transitions from or to them are unreliable.", "The lowest plasmon is taken as the first energy at which ε₁ rises through zero with an ε₂ under 2, or under 5 if that zero is sharp. The strongest peak of energy loss can lie far higher. Over 8 eV ε₁ often grazes zero, so the plasmon can be many eV wide, and another zero could have counted. Its energy hasn't been tested against measurement.", "The remaining notes are on the crystal's structure and ground state.", "r²SCAN binds trivalent Yb too weakly, by about 0.6 eV for each Yb atom beyond its usual error, and divalent YbCl₂ by 0.4, in our tests against measurement. It also puts Yb's filled 4f levels too high, which narrows the gap of a compound of divalent Yb or closes it."], "caution": "The crystal's structure or ground state is in some doubt; see the notes after the results.", "structure": {"cell": {"a": 8.257, "b": 8.386, "c": 14.367}, "sites": [["Ca", "8f", 0.25, 0.25, 0.25], ["Yb", "8h", 0, 0.2554, 0], ["Ag", "8i", 0, 0, 0.1674], ["Si", "8i", 0, 0, 0.3395], ["Si", "16n", 0.2455, 0, 0.4197]], "relaxed_in": "r²SCAN", "starting_structure": "a calculated one from the Open Quantum Materials Database"}, "values": {"unscreened_plasma_energy_of_free_electrons_eV": 2.08, "least_unscreened_plasma_energy_over_polarisations_eV": 1.5, "polarisation_of_plasmon_and_onset": "along a", "lowest_plasmon_eV": 13.98, "interband_onset_eV": null, "reflectance_percent": {"450 nm": 46, "550 nm": 42, "633 nm": 40, "650 nm": 40}, "permittivity_at_633_nm": {"ε1": 11, "ε2": 12}, "dip_in_reflectance": {"wavelength_nm": 670, "reflectance_percent": 39}, "interband_ε2": {"0.5 eV": 31, "0.75 eV": 19, "1 eV": 14, "1.25 eV": 15, "1.5 eV": 14, "2 eV": 13, "3 eV": 14, "5 eV": 7.9}, "colour_CIELAB": {"L*": 71, "a*": 0, "b*": -4, "C*": 4}, "sunlight_absorbed_by_an_opaque_piece_percent": 56, "daylight_through_a_10_nm_film_percent": 29, "width_of_hyperbolic_range_eV": 0.0, "absorption_of_a_small_sphere_in_water_um2_per_um3": {"400 to 700 nm": 12, "700 to 1350 nm": 6.0}, "mean_interband_ε2_from_800_to_2500_nm": 18}, "ground_state": {"method": "r²SCAN", "program": "dft", "energy_above_hull_meV_per_atom": 0, "magnetic_order": "none"}, "notes_on_the_results": {"notes": ["The free electrons' plasma energy is 2.08 eV (2.6 along a, 1.5 along b and 2.0 along c). The plasmon is given for light polarised along a, where the crystal conducts best. That polarisation's ε₁ first rises through zero at 0.85 eV, but with an ε₂ of 12 that is too damped to count as a plasmon. The lowest zero that is sharp, or has little loss, is the plasmon at 13.98 eV.", "Up to 8 eV, the mean ε₂ of the transitions between bands has a local peak of 17 at 2.6 eV. For light polarised along a, the ε₂ of the transitions between bands is already over 1 at 0.3 eV, the lowest energy that is looked at, so no onset is given. A clear window, in which it stays under 1 just above the plasmon, is looked for only where the plasmon lies under 5 eV.", "At 633 nm, by axis, ε is 13 + 16i along a, 3.6 + 8.4i along b and 15 + 12i along c. Depending on the polarisation, it reflects 45% along a, 33% along b and 42% along c, a contrast of 11 points by the unrounded values.", "The absorption of a small sphere of it in water has no strong, clear peak between 0.5 and 5 eV, but rises to 62 μm² per μm³ by 5 eV. The sphere's plasmon needs ε₁ near −3.5 and a small ε₂.", "From 3.84 eV to 5.29 eV, ε₁ is negative for one polarisation and positive for another, and that is the widest of several such stretches. But to count as hyperbolic it has to be larger in size than ε₂ in both, and no such range is 0.05 eV wide. Within that stretch it comes nearest at 4.09 eV, where ε is −4.3 + 17i along a, 2.6 + 8.6i along b and −4.7 + 16i along c.", "The remaining notes are on the crystal's structure and ground state.", "Spin–orbit coupling takes the ground state's density of states at the Fermi level from 0.35 to 0.89 per eV per atom. So large a change may come from a sharp peak, and is then unreliable."]}, "run_times": {"this_property": ["r²SCAN single point with independent-particle optics (12 atoms, 243 k-points, 158 bands, k·p interpolation between the k-points): 5.7 min on 4 vCPUs (Intel Xeon)."]}}